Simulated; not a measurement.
{"formula": "Cu2(OH)3Cl", "space_group": "C2/m", "property": "magnetic ordering temperature, exchange couplings and magnons", "method": {"name": "r²SCAN+U (U = 3 eV on Cu) fit to collinear orders' energies, with a classical Monte Carlo", "program": "The DFT code and UppASD 6.0.2", "known_error": "Our tests had too few crystals with such spins to give its error."}, "notes": ["These values belong to the calculated collinear order, which may well not be the real one, and another order would have others.", "The couplings are from the energies of collinear orders, with the relaxed crystal held. 24 runs were made, in cells of up to 36 atoms. The k-meshes have 24 to 48 points.", "Without a U, this fit gave KCuF₃ five times its measured temperature, so with spins on Cu its temperatures may be far too high.", "The model leaves out anisotropy, which can hold a collinear order against a small gain.", "The Curie–Weiss temperature is much rougher than an ordering temperature, and can have the wrong sign where couplings compete.", "A coupling's neighbours are the number of such pairs that an atom of its first site has, on average.", "With the same couplings, quantum spins S would have mean-field and Curie–Weiss temperatures (S + 1)/S times as large as these classical ones.", "With a U the couplings and magnons may still be too strong. Classical spins order too low, which can hide that in the temperature.", "An element's sites are numbered as they come in the structure.", "The remaining notes are on the crystal's structure and ground state.", "A measured crystal that otherwise matches it is reported with a distortion to a lower symmetry, which the calculated one lacks.", "In our tests on ten oxides and oxychlorides of divalent Cu, the gap in r²SCAN with a U missed measured ones by 0.4 eV on average, and was from 1.0 too narrow to 0.4 too wide.", "r²SCAN+U can choose the wrong magnetic order, or give one to a crystal that really has none."], "caution": "Some of these results are doubtful; see the notes after them.", "structure": {"cell": {"a": 10.039, "b": 6.828, "c": 6.154, "beta": 116.59}, "sites": [["Cu", "2a", 0, 0, 0], ["Cu", "2c", 0, 0, 0.5], ["Cu", "4e", 0.25, 0.25, 0], ["O", "4i", 0.2187, 0, 0.1467], ["O", "8j", 0.0458, 0.1939, 0.7611], ["H", "4i", 0.264, 0, 0.3243], ["H", "8j", 0.0224, 0.3049, 0.2832], ["Cl", "4i", 0.3101, 0, 0.6956]], "relaxed_in": "r²SCAN+U (U = 3 eV on Cu)", "starting_structure": "a calculated one from the Materials Project"}, "values": {"curie_temperature_K": null, "mean_field_temperature_K": null, "curie_weiss_temperature_K": -69, "model_keeps_the_order": false, "magnon_bandwidth_meV": null, "mean_spins_with_what_they_induce_μB": {"Cu1": 1.0, "Cu2": 1.0, "Cu3": 1.0}, "chief_couplings": [{"pair": "Cu1–Cu3", "distance_Å": 3.04, "neighbours": 4, "spins": "opposed", "J_meV": 0.6}, {"pair": "Cu1–Cu2", "distance_Å": 3.08, "neighbours": 2, "spins": "parallel", "J_meV": 2.4}, {"pair": "Cu3–Cu3", "distance_Å": 3.41, "neighbours": 2, "spins": "parallel", "J_meV": -4.4}, {"pair": "Cu3–Cu3", "distance_Å": 5.95, "neighbours": 2, "spins": "parallel", "J_meV": -0.07}, {"pair": "Cu3–Cu3", "distance_Å": 6.07, "neighbours": 2, "spins": "parallel", "J_meV": -0.42}, {"pair": "Cu3–Cu3", "distance_Å": 6.07, "neighbours": 2, "spins": "parallel", "J_meV": 0.26}, {"pair": "Cu2–Cu3", "distance_Å": 3.43, "neighbours": 4, "spins": "opposed", "J_meV": -8.1}, {"pair": "Cu1–Cu1", "distance_Å": 6.07, "neighbours": 4, "spins": "parallel", "J_meV": -0.38}]}, "measured": ["The measured magnetic order is antiferromagnetic, at low temperature, for the crystal whose published structure has space group P2_1/c (quoted by Zhao et al., arXiv:1904.03798, 2019).", "The measured Néel temperature is 18.1 K, the upper of two magnetic transitions, from the specific heat, for the crystal whose published structure has space group P2_1/c (quoted by Puphal et al., arXiv:1811.02462, 2018).", "A real order can be non-collinear, or repeat over a longer distance than any of the few arrangements that are calculated."], "ground_state": {"method": "r²SCAN+U", "program": "dft", "energy_above_hull_meV_per_atom": 0, "magnetic_order": "ferrimagnetic"}, "notes_on_the_results": {"notes": ["They are fitted to E = −Σ J e·e over pairs of unit vectors, so a positive J favours parallel spins. There are 16 couplings, out to 6.2 Å, which take in those of longer bonds. Of the couplings, 8 are too small to tell from none, and taken as none. The fit has no separate term for 2 bonds within that reach, the shortest at 6.15 Å, so their couplings are either missing or taken in by others. The fit misses the energies by 0.04 meV per spin, where those energies span 19 meV per spin.", "All of one atom's couplings add up to: Cu1 +0.92, Cu2 +37.2, Cu3 +5.76 meV. In such a sum each counts as positive where it favours this order. In the model, parallel spins lie 15 meV per spin above this order, with the structure held.", "Cooled in UppASD, the model ends in a spiral or canted state, 0.32 meV per spin below this order. That gain is 4.9% of the cooled state's energy. In that state the Cu3–Cu3 pairs at 3.41 Å that are parallel in this order have a mean cosine of +0.29, and the Cu2–Cu3 pairs at 3.43 Å that are opposed in this order have a mean cosine of −0.80.", "In a classical Monte Carlo (UppASD) the cooled state orders at 12 K, against 74 K in mean field. Since that state isn't the collinear order that was calculated, neither of its temperatures is given as a value.", "The remaining notes are on the crystal's structure and ground state.", "Its opposed Cu moments are equal, as in an antiferromagnet, and it counts as ferrimagnetic only because no symmetry relates their sites.", "In rougher runs, whose k-points may differ, another magnetic order lies only 1.8 meV per Cu above the one that is given, and has a gap in r²SCAN+U that is about 0.3 eV wider."]}, "run_times": {"this_property": ["r²SCAN+U single point, 4 runs (18 atoms, 48 k-points, spin-polarised): 27 to 30 s each on 4 vCPUs (Intel Xeon), summing to 1.9 min.", "r²SCAN+U single point, 20 runs (spin-polarised): from 7 s (18 atoms, 48 k-points) to 36 s (36 atoms, 32 k-points) on 16 vCPUs, summing to 7.1 min.", "UppASD, classical Heisenberg Monte Carlo temperature scan with the model's ground state (4 spins and 20 couplings per cell, supercells of some thousands of spins): 23 s on 16 vCPUs (AMD EPYC).", "Together these used 2.1 vCPU-hours."]}}